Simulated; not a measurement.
{"formula": "Ni14CuSn", "space_group": "Amm2", "property": "relaxed structure and formation energy", "method": {"name": "r²SCAN", "program": "dft", "known_error": "On magnetic metals in our tests, it missed measured formation enthalpies by 0.08 eV per atom and volumes by 2% on average. Its competing phases and elements may have used any of our builds. Put on one zero, their energies agreed within 0.13 meV per atom in nine of ten, but about one magnetic run in fifty ended in another state."}, "notes": ["A learned potential took the relaxation's first steps, and DFT finished it. No distortion of lower symmetry was looked for, except any that an order of spins or orbitals brings, so the crystal may be unstable against one.", "The values with spin–orbit coupling rest on a further run, with no atom moved and the spins started along c. All the others leave it out.", "The hull is built from a list of measured and predicted phases of these elements, in the same method. Most of those were relaxed by a learned potential and then loosely by DFT, which in a few left the potential's cell as it was.", "In our tests the cohesive energies of 22 transition metals missed by 0.4 eV per atom on average, and a compound carries its elements' errors in proportion.", "The states at the Fermi level are averaged over about 0.1 eV.", "A label such as Ni1 counts that element's sites, in the structure's order.", "The formation energy is relative to ferromagnetic fcc Ni, fcc Cu and grey Sn.", "Our list of phases has no other structure of this formula, so none was compared.", "r²SCAN puts grey tin, the reference for Sn, about 0.1 eV per atom too far below white tin, the metal (against the real difference in Mehl et al., arXiv:2010.07168). So a metal's formation energy can be about 0.1 eV too high for each Sn atom, as our fit to measured intermetallics also finds, with a wide scatter. That changes its energy above the hull only where elemental Sn is a competing phase.", "r²SCAN can give a metal moments that are too large, or that the real one lacks, and can choose the wrong order."], "values": {"formation_energy_eV_per_atom": 0.039, "energy_above_hull_meV_per_atom": 73, "cohesive_energy_eV_per_atom": 4.48, "band_gap_eV": 0.0, "states_at_fermi_level_per_eV_per_atom": 1.12, "unenhanced_sommerfeld_coefficient_mJ_per_K2_per_mol_of_atoms": 2.63, "density_g_per_cm3": 9.34, "volume_Å3_per_atom": 11.16, "magnetic_order": "ferromagnetic", "kind_of_order_is_decided_in_this_method": true, "net_moment_μB_per_formula_unit": 8.72, "formation_energy_with_spin_orbit_eV_per_atom": 0.039, "band_gap_with_spin_orbit_eV": 0.0, "states_at_fermi_level_with_spin_orbit_per_eV_per_atom": 1.13, "dimensions_of_bonding": 3, "is_polar": true, "nearest_neighbours_Å": {"Ni–Ni": 2.43, "Ni–Cu": 2.49, "Ni–Sn": 2.5}, "neighbours": {"Ni1, Ni2 and Ni5": "12 Ni at 2.43 to 2.52 Å [anticuboctahedron]", "Ni3": "11 Ni at 2.44 to 2.56 Å and 1 Sn at 2.58 Å [cuboctahedron]", "Ni4": "11 Ni at 2.49 to 2.53 Å and 1 Cu at 2.54 Å [cuboctahedron]", "Ni6": "2 Cu at 2.49 and 2.51 Å, 2 Sn at 2.50 and 2.51 Å and 8 Ni at 2.51 to 2.57 Å [anticuboctahedron]", "Ni7": "10 Ni at 2.43 to 2.57 Å, 1 Cu at 2.57 Å and 1 Sn at 2.59 Å [cuboctahedron]", "Cu": "10 Ni at 2.49 to 2.57 Å and 2 Sn at 2.51 Å [anticuboctahedron]", "Sn": "10 Ni at 2.50 to 2.59 Å and 2 Cu at 2.51 Å [anticuboctahedron]"}, "lowest_mixture_of_other_formulas": [{"formula": "Ni", "share_of_atoms": 0.781}, {"formula": "Ni3Sn2", "space_group": "Pnma", "share_of_atoms": 0.156, "formation_energy_eV_per_atom": -0.215, "structure_is_from": "the Materials Project"}, {"formula": "Cu", "share_of_atoms": 0.062}], "energy_above_that_mixture_meV_per_atom": 73}, "structure": {"cell": {"a": 8.209, "b": 5.025, "c": 8.653}, "sites": [["Ni", "2a", 0, 0, 0], ["Ni", "2a", 0, 0, 0.5004], ["Ni", "4c", 0.2415, 0, 0.1642], ["Ni", "4c", 0.2473, 0, 0.6664], ["Ni", "4d", 0, 0.2493, 0.7487], ["Ni", "4e", 0.5, 0.2501, 0.084], ["Ni", "8f", 0.2402, 0.2462, 0.9181], ["Cu", "2b", 0.5, 0, 0.8357], ["Sn", "2b", 0.5, 0, 0.3345]], "relaxed_in": "r²SCAN", "before_relaxation": {"source": "a calculated one from the Alexandria database", "space_group": "Amm2", "cell": {"a": 8.283, "b": 5.088, "c": 8.74}, "sites": [["Ni", "2a", 0, 0, 0], ["Ni", "2a", 0, 0, 0.5004], ["Ni", "4c", 0.2419, 0, 0.1644], ["Ni", "4c", 0.2469, 0, 0.6667], ["Ni", "4d", 0, 0.2496, 0.7496], ["Ni", "4e", 0.5, 0.2498, 0.0857], ["Ni", "8f", 0.2407, 0.2464, 0.9191], ["Cu", "2b", 0.5, 0, 0.8367], ["Sn", "2b", 0.5, 0, 0.336]]}}, "run_times": {"relaxation_and_ground_state": ["The learned potential PET-OMat, first guess at the structure, which DFT may not use (16 atoms): 7 s on 4 vCPUs (AMD EPYC).", "r²SCAN single point, 2 runs (16 atoms): 52 s (180 k-points, light settings) and 74 s (48 k-points, spin-polarised) on 4 vCPUs (Intel Xeon).", "r²SCAN single point, 17 runs: from 16 s (16 atoms, 180 k-points, spin-polarised, light settings) to 9.2 min (32 atoms, 600 k-points, spin-polarised) on 16 vCPUs, summing to 22 min.", "r²SCAN relaxation, 3 runs: from 33 s (16 atoms, 240 k-points, 5 steps) to 7.2 min (32 atoms, 600 k-points, spin-polarised, 4 steps) on 16 vCPUs, summing to 8.9 min.", "r²SCAN single point with band energies (16 atoms, 1,200 k-points, bands at 219 k-points, spin-polarised): 5.1 min on 16 vCPUs (Intel Xeon).", "r²SCAN single point with density of states (16 atoms, 108 k-points, 864-point k-mesh for the density of states, spin-polarised): 76 s on 16 vCPUs (Intel Xeon).", "r²SCAN+SOC single point with density of states (16 atoms, 108 k-points, 864-point k-mesh for the density of states): 2.3 min on 16 vCPUs (Intel Xeon).", "Together these used 11 vCPU-hours."]}}